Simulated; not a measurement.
{"formula": "PtAl2Br8", "space_group": "C2/m", "property": "refractive index and optical absorption", "method": {"name": "r²SCAN+rVV10 by independent particles, moved to HSE06's gap, without excitons, local fields, phonons or spin–orbit coupling", "program": "dft", "known_error": "In our tests on three crystals of molecules or rare-gas atoms the refractive index was 6 to 9% too high, partly because their relaxed cells are denser than the measured ones."}, "notes": ["If p, d or f levels of Pt form a band edge, spin–orbit coupling mixes them, which can brighten a weak or forbidden transition, though not one that parity forbids, and can shrink the spread between polarisations.", "The onsets rest on HSE06's gap, which is too narrow in such crystals, and leave out excitons, which lower a real edge and so take back much of that error, or reverse it. In our two tests, that gap lay 0.3 and 0.4 eV above the measured edge of absorption.", "Coordinates of k are in the reciprocal axes of the conventional cell.", "The remaining notes are on the crystal's structure and ground state.", "In a crystal of molecules, the gap in r²SCAN+rVV10 was typically 35 to 45% narrower than by G₀W₀ in our tests.", "With spin–orbit coupling a gap in r²SCAN+rVV10 is usually too narrow, so it needn't be nearer the real one than the gap without."], "caution": "Some of these results are doubtful; see the notes after them.", "structure": {"cell": {"a": 12.527, "b": 7.669, "c": 7.199, "beta": 95.35}, "sites": [["Pt", "2a", 0, 0, 0], ["Al", "4i", 0.2133, 0, 0.3275], ["Br", "4i", 0.1645, 0, 0.6227], ["Br", "4i", 0.3906, 0, 0.3022], ["Br", "8j", 0.1204, 0.2231, 0.1453]], "relaxed_in": "r²SCAN+rVV10", "starting_structure": "a calculated one, made by putting other elements into a structure from the Materials Project or the Crystallography Open Database and relaxing it with the learned potential PET-OMat"}, "values": {"refractive_index_at_long_wavelengths": 1.88, "electronic_permittivity": 3.54, "refractive_index_at_589_nm": 1.93, "refractive_index_at_589_nm_by_polarisation": {"at 30° from c": 1.82, "along b": 1.93, "at 36° from a": 2.05}, "birefringence_at_long_wavelengths": 0.194, "birefringence_at_589_nm": 0.23, "abbe_number": 23, "onset_of_direct_absorption_at_1_per_μm_eV": 3.4, "onset_above_band_gap_eV": 0.14, "onset_of_direct_absorption_at_10_per_μm_eV": 4.08, "direct_absorption_at_589_nm_per_μm": 0, "efficiency_of_an_ideal_solar_cell_0.5_μm_thick_by_direct_absorption_percent": 1.2}, "ground_state": {"method": "r²SCAN+rVV10", "program": "dft", "energy_above_hull_meV_per_atom": 33, "magnetic_order": "none"}, "notes_on_the_results": {"notes": ["Every transition is moved up by 1.13 eV, which makes the least direct gap 3.34 eV, as in HSE06. The band gap in HSE06 is 3.26 eV, and without phonons nothing is absorbed between the two.", "The transition across r²SCAN+rVV10's least direct gap, at the zone-boundary point k = (0.5, 0.5, 0), is forbidden or nearly so: its Kane energy 2|p|²/m is under 0.01 eV. The first transition at that point whose mean Kane energy is 1 eV or more lies 2.57 eV higher.", "Some polarisation reaches 1 per μm at 3.38 eV, but from 3.72 to 3.88 eV none does, and only at 5.63 eV do they all. The first polarisation lies at 43° from a and the last at 35° from c, 88° apart. In between, the strongest absorption falls back to 0.00 per μm, at 3.78 eV.", "Up to 10 eV, the mean ε₂, smoothed by 0.1 eV, has 6 peaks, of which the lowest in energy and the most prominent are 0.25 at 3.5 eV, 1.5 at 4.8 eV, 3.5 at 7.4 eV and 4.3 at 8.8 eV.", "Spin–orbit coupling, which is left out, narrows the least direct gap by 0.19 eV, and may move the onsets by as much.", "A weaker band lies below the main absorption, and the onset at 1 per μm may be either's.", "The remaining notes are on the crystal's structure and ground state.", "The crystal's relaxation moved far from the starting structure."]}, "run_times": {"this_property": ["HSE06 single point with band energies (11 atoms, 36 k-points, bands at 4 k-points): 22 s on 16 vCPUs (Intel Xeon).", "r²SCAN+rVV10 single point with independent-particle optics (11 atoms, 50 k-points, 106 bands, k·p interpolation between the k-points): 73 s on 4 vCPUs (Intel Xeon).", "r²SCAN+rVV10 single point with independent-particle optics (11 atoms, 50 k-points, 1 k-point for the optics, 27 empty bands): 34 s on 4 vCPUs (Intel Xeon).", "Together these used 13 vCPU-minutes."]}}